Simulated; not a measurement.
{"formula": "Nd2Bi", "space_group": "I4/mmm", "property": "optical response and colour of a metal", "method": {"name": "r²SCAN+rVV10", "program": "our DFT code", "known_error": "In our tests on 21 metals, its reflectance near 633 nm missed the measured one by 4 percentage points in the median, but by 19 to 28 in copper, TiN and AuAl₂, and in an earlier test by 38 in VN."}, "notes": ["The spectrum is that of independent particles, without local fields or spin–orbit coupling. The free electrons' damping isn't calculated, but taken as 0.1 eV. The transitions between bands are smeared by 0.1 eV, and their lifetimes, which would smooth peaks and dips, are left out.", "A reflectance is a flat surface's at normal incidence, and the colour is that of its mirror reflection in daylight. They and ε are means over polarisations. The film is free-standing and has that mean ε, and the sunlight is AM1.5G. The sphere is far smaller than the wavelength, and a value for a range is a mean over photon energy. The dip is the lowest clear local minimum from 390 to 750 nm, and its place is only rough.", "These are the figures of the magnetic order that is given, and can change much with that order. The plasma energy and colour can be far off if the moments are false. The 4f electrons of Nd are held in the core, so every transition from or to them is missing.", "The lowest plasmon is taken as the first energy at which ε₁ rises through zero with an ε₂ under 2, or under 5 if that zero is sharp. The strongest peak of energy loss can lie far higher. Over 8 eV ε₁ often grazes zero, so the plasmon can be many eV wide, and another zero could have counted. Its energy hasn't been tested against measurement.", "The remaining notes are on the crystal's structure and ground state.", "Nd is calculated as trivalent, with its 4f electrons held in the core, so their moment and levels are left out. Its PAW file is pslibrary's, regenerated with an added f projector that was set by agreement with VASP.", "The ground state's values with spin–orbit coupling are our DFT code's without it, plus the changes that VASP finds in r²SCAN, since our DFT code can't add it with our PAW files that hold 4f electrons in the core."], "caution": "The crystal's structure or ground state is in some doubt; see the notes after the results.", "values": {"unscreened_plasma_energy_of_free_electrons_eV": 2.96, "least_unscreened_plasma_energy_over_polarisations_eV": 1.92, "polarisation_of_plasmon_and_onset": "across c", "lowest_plasmon_eV": 13.01, "interband_onset_eV": null, "reflectance_percent": {"450 nm": 42, "550 nm": 43, "633 nm": 39, "650 nm": 39}, "permittivity_at_633_nm": {"ε1": 7.2, "ε2": 12}, "dip_in_reflectance": {"wavelength_nm": 650, "reflectance_percent": 39}, "interband_ε2": {"0.5 eV": 34, "0.75 eV": 24, "1 eV": 23, "1.25 eV": 16, "1.5 eV": 15, "2 eV": 12, "3 eV": 11, "5 eV": 11}, "colour_CIELAB": {"L*": 71, "a*": -4, "b*": 1, "C*": 4}, "sunlight_absorbed_by_an_opaque_piece_percent": 53, "daylight_through_a_10_nm_film_percent": 31, "width_of_hyperbolic_range_eV": 0.0, "absorption_of_a_small_sphere_in_water_um2_per_um3": {"400 to 700 nm": 15, "700 to 1350 nm": 7.6}, "mean_interband_ε2_from_800_to_2500_nm": 22}, "structure": {"cell": {"a": 4.59, "c": 18.043}, "sites": [["Nd", "4c", 0, 0.5, 0], ["Nd", "4e", 0, 0, 0.1797], ["Bi", "4e", 0, 0, 0.3616]], "relaxed_in": "r²SCAN+rVV10", "starting_structure": "a calculated one from the Materials Project"}, "ground_state": {"method": "r²SCAN+rVV10", "program": "our DFT code", "energy_above_hull_meV_per_atom": 0, "magnetic_order_without_4f_moments": "ferromagnetic"}, "notes_on_the_results": {"notes": ["The free electrons' plasma energy is 2.96 eV (3.4 across c and 1.9 along c). The plasmon is given for light polarised across c, where the crystal conducts best. That polarisation's ε₁ first rises through zero at 1.73 eV, but with an ε₂ of 10 that is too damped to count as a plasmon. The lowest zero that is sharp, or has little loss, is the plasmon at 13.01 eV.", "Up to 8 eV, the mean ε₂ of the transitions between bands has a local peak of 14 at 2.3 eV. For light polarised across c, the ε₂ of the transitions between bands is already over 1 at 0.3 eV, the lowest energy that is looked at, so no onset is given. A clear window, in which it stays under 1 just above the plasmon, is looked for only where the plasmon lies under 5 eV.", "At 633 nm, depending on the polarisation, it reflects 36% across c and 44% along c, a contrast of 8 points.", "Between 0.5 and 5 eV, a small sphere of it in water absorbs with its most prominent peak at 1.75 eV, where its cross-section for each volume is 13 μm² per μm³ and ε is 0.45 + 10i for the polarisation that absorbs most. By 5 eV that cross-section has risen further, to 45. The sphere's plasmon needs ε₁ near −3.5 and a small ε₂.", "From 0.50 eV to 1.72 eV, ε₁ is negative for one polarisation and positive for another, and that is the widest of several such stretches. But to count as hyperbolic it has to be larger in size than ε₂ in both, and no such range is 0.05 eV wide. Within that stretch it comes nearest at 0.70 eV, where ε is −13 + 35i across c and 6.8 + 17i along c.", "The remaining notes are on the crystal's structure and ground state.", "DFT often gives a metal weak moments, outside its 4f shells, that the real one lacks, so this one's may not be real."]}, "run_times": {"this_property": ["Our DFT code, r²SCAN+rVV10 single point with independent-particle optics (6 atoms, 512 k-points, 72 empty bands, spin-polarised): 19 min on 4 vCPUs (AMD EPYC)."]}}